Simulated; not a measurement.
{"formula": "MgFeF4", "space_group": "C2/c", "property": "magnetic ordering temperature, exchange couplings and magnons", "method": {"name": "r²SCAN+U (U = 2.5 eV on Fe) fit to collinear orders' energies, with a classical Monte Carlo", "program": "The DFT code and UppASD 6.0.2", "known_error": "On oxides and fluorides with a U it was mostly too low, and came within a quarter of the measured ordering temperature for 7 of 9 in our first test but only 1 of 11 in a second, where it gave 0.1 to 2 times the measured one, and it was far too high for a ferromagnetic iodide."}, "notes": ["These values belong to the calculated collinear order, which may well not be the real one, and another order would have others.", "The couplings are from the energies of collinear orders, with the relaxed crystal held. 19 runs were made, in cells of up to 24 atoms. The k-meshes have 40 to 75 points.", "The magnons are from linear spin-wave theory without anisotropy.", "The Curie–Weiss temperature is much rougher than an ordering temperature, and can have the wrong sign where couplings compete.", "A coupling's neighbours are the number of such pairs that an atom of its first site has, on average.", "With the same couplings, quantum spins S would have mean-field and Curie–Weiss temperatures (S + 1)/S times as large as these classical ones.", "With a U the couplings and magnons may still be too strong. Classical spins order too low, which can hide that in the temperature.", "The remaining notes are on the crystal's structure and ground state.", "In our tests on five chlorides and bromides, the gap in r²SCAN with a U was up to 1.5 eV too narrow. We have tested no fluoride, whose gap may be several eV too narrow.", "r²SCAN+U can choose the wrong magnetic order, or give one to a crystal that really has none."], "caution": "The crystal's structure or ground state is in some doubt; see the notes after the results.", "structure": {"cell": {"a": 6.861, "b": 10.843, "c": 4.915, "beta": 132.74}, "sites": [["Mg", "4e", 0, 0.0867, 0.25], ["Fe", "4e", 0, 0.654, 0.25], ["F", "8f", 0.1842, 0.2032, 0.1834], ["F", "8f", 0.2337, 0.0432, 0.7853]], "relaxed_in": "r²SCAN+U (U = 2.5 eV on Fe)", "starting_structure": "a calculated one from the Alexandria database"}, "values": {"neel_temperature_K": 3.6, "mean_field_temperature_K": 7.1, "curie_weiss_temperature_K": 3.6, "model_keeps_the_order": true, "magnon_bandwidth_meV": 1.7, "fastest_magnon_speed_km_per_s": 0.17, "slowest_magnon_speed_km_per_s": 0.05, "mean_spins_with_what_they_induce_μB": {"Fe": 4.0}, "chief_couplings": [{"pair": "Fe–Fe", "distance_Å": 3.27, "neighbours": 2, "spins": "parallel", "J_meV": 0.73}, {"pair": "Fe–Fe", "distance_Å": 4.15, "neighbours": 2, "spins": "opposed", "J_meV": -0.16}, {"pair": "Fe–Fe", "distance_Å": 4.92, "neighbours": 2, "spins": "parallel", "J_meV": -0.01}, {"pair": "Fe–Fe", "distance_Å": 5.05, "neighbours": 2, "spins": "parallel", "J_meV": 0.0}, {"pair": "Fe–Fe", "distance_Å": 5.8, "neighbours": 2, "spins": "parallel", "J_meV": 0.0}, {"pair": "Fe–Fe", "distance_Å": 6.42, "neighbours": 4, "spins": "opposed", "J_meV": 0.0}, {"pair": "Fe–Fe", "distance_Å": 6.43, "neighbours": 2, "spins": "opposed", "J_meV": -0.06}, {"pair": "Fe–Fe", "distance_Å": 6.51, "neighbours": 4, "spins": "opposed", "J_meV": 0.0}, {"pair": "Fe–Fe", "distance_Å": 6.86, "neighbours": 2, "spins": "parallel", "J_meV": -0.03}]}, "ground_state": {"method": "r²SCAN+U", "program": "dft", "energy_above_hull_meV_per_atom": 53, "magnetic_order": "antiferromagnetic", "kind_of_order_is_decided_in_this_method": false}, "notes_on_the_results": {"notes": ["They are fitted to E = −Σ J e·e over pairs of unit vectors, so a positive J favours parallel spins. There are 9 couplings, out to 6.9 Å, which take in those of longer bonds. The fit has no separate term for 2 bonds within that reach, the shortest at 6.01 Å, so their couplings are either missing or taken in by others. The fit misses the energies by 0.00 meV per spin, where those energies span 1.9 meV per spin.", "All of one atom's couplings add up to: Fe +1.84 meV. In such a sum each counts as positive where it favours this order. In the model, parallel spins lie 0.46 meV per spin above this order, with the structure held.", "In the model this order is stable against every small turn, so no spiral, canting or other order lies lower.", "The remaining notes are on the crystal's structure and ground state.", "The magnetic order is undecided, since the lowest states are too close to rank with confidence."]}, "run_times": {"this_property": ["r²SCAN+U single point, 17 runs (24 atoms, spin-polarised): from 10 s (48 k-points) to 18 s (45 k-points) on 16 vCPUs (AMD EPYC), summing to 3.6 min.", "r²SCAN+U single point, 2 runs (12 atoms, 75 k-points, spin-polarised): 13 to 18 s each on 4 vCPUs (AMD EPYC).", "UppASD, classical Heisenberg Monte Carlo temperature scan with the model's ground state and spin waves (4 spins and 44 couplings per cell, supercells of some thousands of spins): 14 s on 16 vCPUs (Intel Xeon).", "Together these used 64 vCPU-minutes."]}}